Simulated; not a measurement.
{"formula": "RbIrS2", "space_group": "R-3m", "property": "band gap", "method": {"name": "HSE06, without phonons or spin–orbit coupling, but for the values that name the coupling", "program": "dft", "known_error": "In our tests on nine compounds of Pd, Pt or Ir without moments, none an oxide, fluoride or chloride, HSE06 missed the measured gap by 0.3 eV on average, either way."}, "notes": ["In our tests on eight semiconductors of Ru or Ir, HSE06's gaps were 0.3 eV wider than measured on average, and r²SCAN's were the nearer in six.", "HSE06's band edges were sought on its k-mesh, at points where the ground state's bands lie at or near their edges, and where its own levels pointed to a narrower gap. So a place that symmetry doesn't fix is usually taken from those bands, and is only rough.", "The change that spin–orbit coupling makes to the gap is from HSE06 made self-consistent with it.", "Coordinates of k are in the reciprocal axes of the conventional cell."], "values": {"band_gap_eV": 2.28, "gap_type": "indirect", "valence_top_at": "near k = (0.16, 0, 1.22)", "conduction_bottom_at": "near k = (0.25, 0, 0.77)", "least_direct_gap_eV": 2.48, "least_direct_gap_at": "near k = (0.23, 0, 0.83)", "band_gap_with_spin_orbit_eV": 2.31, "least_direct_gap_with_spin_orbit_eV": 2.47}, "structure": {"cell": {"a": 3.729, "c": 21.002}, "sites": [["Rb", "3a", 0, 0, 0], ["Ir", "3b", 0, 0, 0.5], ["S", "6c", 0, 0, 0.2193]], "relaxed_in": "r²SCAN", "starting_structure": "a calculated one from the Open Quantum Materials Database"}, "ground_state": {"method": "r²SCAN", "program": "dft", "energy_above_hull_meV_per_atom": 0, "band_gap_eV": 1.49, "band_gap_with_spin_orbit_eV": 1.5, "magnetic_order": "none"}, "notes_on_the_results": {"notes": ["At their nearest, the two edges' k-points lie 0.22 Å⁻¹ apart."]}, "run_times": {"this_property": ["HSE06 single point with band energies, 2 runs (4 atoms): 5 s (49 k-points, bands at 3 k-points) and 11 s (196 k-points, bands at 4 k-points) on 16 vCPUs (AMD EPYC).", "HSE06+SOC single point with band energies (4 atoms, 49 k-points, bands at 3 k-points): 21 s on 16 vCPUs (AMD EPYC).", "Together these used 9.9 vCPU-minutes."]}}